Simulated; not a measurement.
{"formula": "GdTeI", "space_group": "Pmmn", "property": "Mössbauer parameters", "of": {"nucleus": "155Gd"}, "method": {"name": "r²SCAN+rVV10", "program": "dft", "known_error": "In our tests its isomer shifts missed 17 measured ones by 0.02 mm/s on average, of a range of 0.7."}, "notes": ["The parameters are for atoms at rest. Velocities are for the γ ray of 86.5 keV. The coupling is eQVzz, for the ground level's tabulated quadrupole moment Q of +1270 mb (Stone, IAEA, INDC(NDS)-0833, 2021).", "The isomer shift is against a source in SmPd₃, from the density at the nucleus by a straight line that is fitted to the measured shifts of 17 sites. Thirteen of those sites are in closely related silicides, and none is in an oxide. In our tests on three metals, Vzz was 0.4 to 1.6 times the measured one.", "Spin–orbit coupling is left out, which can move the gradients at and beside Gd, Te and I. In our tests it moved some heavy elements' by next to nothing, and Bi's in Bi₂Se₃ by over half.", "The gradients are those of the magnetic state, whose order, uneven filling of the orbitals or slight distortion can give a site a gradient or an asymmetry that the structure's symmetry forbids.", "The remaining notes are on the crystal's structure and ground state.", "The gap in r²SCAN+rVV10 is typically 20 to 30% too narrow, by our tests.", "With spin–orbit coupling a gap in r²SCAN+rVV10 is usually too narrow, so it needn't be nearer the real one than the gap without.", "r²SCAN+rVV10 can choose the wrong magnetic order, or give one to a crystal that really has none."], "caution": "The crystal's structure or ground state is in some doubt; see the notes after the results.", "structure": {"origin_choice": 2, "cell": {"a": 4.377, "b": 6.143, "c": 8.677}, "sites": [["Gd", "2a", 0.25, 0.25, 0.1372], ["Te", "2b", 0.25, 0.75, 0.1166], ["I", "2b", 0.25, 0.75, 0.6164]], "relaxed_in": "r²SCAN+rVV10", "starting_structure": "a calculated one, made by putting other elements into a structure from the Materials Project or the Crystallography Open Database and relaxing it with the learned potential PET-OMat"}, "values": {"sites": {"Gd": {"isomer_shift_mm_per_s": 0.54, "quadrupole_coupling_mm_per_s": 1.36, "Vzz_1e21_V_per_m2": 3.1, "asymmetry": 0.12, "Vzz_axis": "along b (towards a neighbouring Te)"}}}, "ground_state": {"method": "r²SCAN+rVV10", "program": "dft", "energy_above_hull_meV_per_atom": 6, "magnetic_order": "antiferromagnetic"}, "notes_on_the_results": {"notes": ["No hyperfine field is given, since in our tests at Eu and Gd its contact part was 3 to 8 times the whole measured field.", "The remaining notes are on the crystal's structure and ground state.", "The crystal's relaxation moved far from the starting structure."]}, "run_times": {"this_property": ["r²SCAN+rVV10 single point with electric field gradients (12 atoms, 90 k-points, spin-polarised): 89 s on 16 vCPUs (AMD EPYC)."]}}